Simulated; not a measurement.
{"material": "amorphous H₃₁B₂₇C₂₃N₁₉ at 2.721 g/cm³", "family": "covalent amorphous films", "design": {"base": "B", "second": "H", "second_percent": 31, "third": "C", "third_percent": 23, "fourth": "N", "fourth_percent": 19, "packing": 100}, "nominal_atomic_percent": {"B": 27.0, "C": 23.0, "H": 31.0, "N": 19.0}, "method": "One cell of this glass, which learned potentials quenched from the melt and DFT then relaxed. One cell's values scatter about the glass's. Springs hindered gas molecules from forming while it was hot, and where there is Si they also hinder any O from bonding to C or H. The density is an input. So fast a quench leaves far more dangling bonds than a real film has, and the composition may really crystallise or unmix. VASP then calculated the cells in r²SCAN+rVV10 at one k-point, without spin. A cell counts as relaxed if no force is over 0.15 eV/Å. A learned potential proposes how the ions follow a strain or a field, and directions in which it slides are pinned. That can leave one cell's modulus a fifth too high. The moduli are Voigt's averages, an upper bound. Neighbours are counted within 0.4 Å of the sum of their covalent radii but not across four-membered rings, and their means are over the atoms other than hydrogen. The mean bond length averages each kind of bond's median, and leaves out bonds to hydrogen. The formation energy is from the elements' crystals and molecules, whose runs had their own cutoff and k-meshes, with no correction. The electrons' responses are plain r²SCAN's. The spectrum is of independent electrons on a finer mesh, with the empty bands raised by HSE06's shift. The index is at 633 nm, from ε∞ in a finite field, with that spectrum's dispersion. A defect's absorption can pull a cell's index below √ε∞.", "check_against_measurements": {"summary": "Against measurements on deposited films, at their measured densities, this method's mean error, and its root-mean-square error in a change, were: Young's modulus 15% high and 31% (9 cases, and 4 with no value); index 31% high and 76% (10 cases, and 7 with no value); dielectric constant κ 4% low and 23% (13 cases, and 1 with no value). Over amorphous materials of all sorts, they were 1% high and 2% for 50 bond lengths, and 1% high and 13% for 53 coordination numbers. The index did no better than predicting no change. No formation energy or thermal conductivity was compared.", "properties": {"Young's modulus": {"bar": "missed, with an error in a change of 31%, against a bar of 22% and 143% for predicting no change", "least_change_taken_as_resolved": "37%"}, "dielectric constant κ": {"bar": "missed, with an error in a change of 23%, against a bar of 15% and 40% for predicting no change", "least_change_taken_as_resolved": "27%"}, "mean bond length": {"bar": "missed, with an error in a change of 2.7% among films, against a bar of 2% and 22% for predicting no change", "least_change_taken_as_resolved": "4%"}, "mean coordination number": {"bar": "missed, with an error in a change of 13% (15% among films), against a bar of 10% and 69% for predicting no change", "least_change_taken_as_resolved": "17%"}}, "failed": {"refractive index": "an error in a change of 76%, against a bar of 3.5% and 18% for predicting no change"}}, "atoms_in_the_cell": {"B": 35, "C": 29, "H": 39, "N": 24}, "density_g_per_cm3": 2.721, "youngs_modulus_gpa": 424.286, "mean_coordination": 3.932, "mean_bond_length_angstrom": 1.545, "formation_energy_ev_per_atom": -0.058, "pressure_gpa": 32.021, "bulk_modulus_gpa": 301.272, "shear_modulus_gpa": 167.665, "failures": [], "structure_from_the_learned_potential": {"cubic_cell_side_angstrom": 8.762, "positions_angstrom": {"B": [[8.408, 0.07, 4.68], [0.841, 6.147, 5.374], [3.291, 0.004, 4.795], [0.349, 2.537, 6.486], [1.45, 1.492, 4.505], [8.41, 7.126, 8.75], [5.437, 0.429, 6.94], [1.086, 7.988, 6.915], [3.713, 5.33, 0.555], [1.708, 6.117, 7.906], [3.593, 2.702, 2.22], [6.433, 4.187, 4.163], [3.175, 2.48, 5.779], [4.213, 2.253, 7.466], [8.599, 4.577, 8.011], [8.032, 2.479, 4.143], [7.34, 6.734, 2.09], [5.376, 5.772, 2.509], [4.734, 6.696, 1.049], [2.966, 6.58, 2.2], [4.546, 3.467, 0.125], [8.255, 7.21, 5.111], [2.539, 2.802, 7.367], [0.57, 6.644, 3.79], [4.216, 0.259, 0.352], [3.468, 4.763, 6.83], [5.928, 1.755, 1.493], [0.703, 4.005, 2.513], [4.303, 6.581, 7.949], [7.965, 0.816, 0.182], [7.729, 0.31, 7.119], [1.568, 8.407, 0.892], [4.84, 8.431, 2.86], [0.372, 1.317, 2.479], [6.7, 2.569, 7.689]], "C": [[5.038, 4.595, 6.765], [4.088, 2.887, 4.594], [5.319, 7.985, 5.997], [1.655, 5.575, 4.208], [2.744, 5.123, 1.733], [0.304, 0.543, 1.191], [4.191, 1.91, 3.464], [1.131, 4.739, 8.636], [0.722, 0.382, 3.631], [4.003, 4.249, 3.913], [7.473, 5.247, 4.373], [5.553, 5.866, 7.383], [3.948, 7.577, 5.583], [3.027, 4.095, 2.817], [1.398, 7.895, 3.331], [7.848, 3.003, 1.201], [6.432, 1.689, 5.263], [6.885, 6.462, 5.044], [6.185, 6.787, 6.36], [8.11, 5.852, 3.152], [6.187, 6.143, 1.211], [5.346, 3.334, 7.527], [2.002, 0.539, 6.82], [8.514, 2.743, 2.576], [1.722, 4.236, 3.619], [1.286, 4.936, 1.344], [2.445, 3.852, 6.293], [2.72, 2.122, 1.024], [6.483, 5.554, 8.593]], "H": [[1.474, 4.231, 6.041], [5.787, 8.342, 5.091], [4.067, 6.702, 4.956], [6.208, 6.828, 4.272], [8.352, 6.863, 1.214], [2.62, 6.026, 4.366], [7.546, 3.785, 6.329], [6.572, 1.834, 2.472], [5.873, 8.294, 3.428], [2.984, 0.456, 1.892], [6.409, 8.012, 8.562], [5.4, 4.57, 5.754], [1.678, 2.387, 1.146], [7.252, 3.905, 1.273], [3.733, 4.983, 4.651], [5.457, 3.661, 1.941], [8.711, 3.198, 0.586], [0.858, 5.892, 1.574], [8.375, 4.977, 2.535], [1.706, 3.508, 4.381], [2.094, 2.078, 3.69], [2.249, 7.856, 4.131], [4.692, 4.68, 0.363], [6.818, 0.707, 3.553], [8.457, 8.549, 1.701], [6.965, 7.269, 6.887], [7.738, 6.081, 7.105], [8.301, 4.825, 4.983], [5.407, 1.423, 5.07], [6.423, 4.479, 8.654], [5.994, 8.518, 1.27], [5.251, 1.9, 3.238], [3.308, 7.28, 6.392], [8.487, 1.083, 7.763], [7.263, 7.856, 2.448], [1.081, 1.671, 8.325], [1.8, 3.963, 8.404], [2.873, 0.371, 7.423], [4.982, 2.988, 5.14]], "N": [[8.554, 8.377, 6.139], [1.988, 7.614, 2.089], [4.627, 0.951, 7.902], [8.064, 3.442, 7.168], [1.391, 1.826, 7.365], [5.25, 0.405, 1.502], [2.842, 0.667, 0.897], [7.844, 5.841, 8.103], [3.235, 2.829, 8.635], [1.098, 7.488, 8.481], [6.806, 3.011, 4.871], [7.049, 1.997, 0.388], [5.318, 4.65, 3.416], [4.365, 6.941, 2.557], [7.334, 1.023, 4.374], [3.909, 0.51, 3.646], [0.38, 2.344, 5.141], [1.425, 6.598, 6.534], [7.392, 8.268, 8.415], [2.48, 1.033, 5.542], [6.661, 1.32, 6.704], [4.368, 7.661, 0.027], [3.149, 5.726, 7.908], [4.984, 2.933, 1.418]]}}, "structure_relaxed_by_dft": {"cubic_cell_side_angstrom": 8.762, "positions_angstrom": {"B": [[8.639, 0.624, 4.86], [1.05, 6.144, 5.29], [3.384, 0.022, 4.822], [0.38, 2.515, 6.545], [1.588, 1.524, 4.462], [8.395, 7.118, 0.014], [5.428, 0.412, 6.957], [1.073, 7.988, 6.927], [3.716, 5.297, 0.496], [1.686, 6.082, 7.906], [3.601, 2.702, 2.223], [6.412, 4.211, 4.202], [3.162, 2.483, 5.758], [4.216, 2.254, 7.452], [8.575, 4.526, 8.033], [7.982, 2.493, 4.084], [7.314, 6.776, 2.07], [5.345, 5.774, 2.508], [4.689, 6.707, 1.016], [2.891, 6.575, 2.262], [4.549, 3.471, 0.129], [8.319, 7.199, 5.185], [2.573, 2.761, 7.352], [0.519, 6.663, 3.765], [4.192, 0.257, 0.336], [3.436, 4.737, 6.795], [5.917, 1.737, 1.497], [0.754, 3.931, 2.473], [4.286, 6.529, 8.019], [7.937, 0.821, 0.217], [7.719, 0.299, 7.109], [1.54, 8.41, 0.913], [4.833, 8.412, 2.839], [0.367, 1.35, 2.466], [6.682, 2.551, 7.683]], "C": [[5.014, 4.588, 6.749], [4.1, 2.903, 4.61], [5.331, 7.969, 6.016], [1.681, 5.623, 4.066], [2.756, 5.14, 1.702], [0.293, 0.574, 1.192], [4.211, 1.918, 3.467], [1.125, 4.708, 8.617], [0.785, 0.475, 3.623], [4.004, 4.264, 3.923], [7.485, 5.254, 4.379], [5.551, 5.86, 7.395], [3.972, 7.541, 5.536], [3.041, 4.094, 2.803], [1.352, 7.931, 3.387], [7.776, 3.042, 1.228], [6.419, 1.691, 5.253], [6.954, 6.485, 5.084], [6.198, 6.787, 6.387], [8.062, 5.878, 3.139], [6.166, 6.164, 1.211], [5.34, 3.327, 7.512], [2.026, 0.503, 6.81], [8.494, 2.763, 2.562], [1.719, 4.242, 3.581], [1.291, 4.903, 1.323], [2.379, 3.808, 6.27], [2.713, 2.131, 1.037], [6.476, 5.527, 8.603]], "H": [[1.39, 4.215, 6.085], [5.807, 8.353, 5.122], [4.143, 6.713, 4.851], [6.343, 6.919, 4.292], [8.389, 6.882, 1.249], [2.661, 6.099, 4.112], [7.559, 3.691, 6.27], [6.578, 1.778, 2.46], [5.853, 8.211, 3.421], [2.975, 0.439, 1.906], [6.41, 7.983, 8.562], [5.395, 4.591, 5.738], [1.659, 2.4, 1.14], [7.122, 3.896, 1.358], [3.716, 4.997, 4.669], [5.447, 3.652, 1.975], [8.588, 3.35, 0.58], [0.844, 5.855, 1.568], [8.361, 5.019, 2.531], [1.688, 3.611, 4.426], [2.184, 2.235, 3.776], [2.182, 7.858, 4.145], [4.728, 4.679, 0.353], [6.842, 0.436, 3.655], [8.493, 8.542, 1.702], [6.95, 7.261, 6.952], [7.762, 6.055, 7.149], [8.338, 4.805, 4.929], [5.403, 1.423, 5.045], [6.436, 4.452, 8.664], [5.985, 8.516, 1.26], [5.278, 1.92, 3.289], [3.336, 7.188, 6.327], [8.481, 1.072, 7.736], [7.27, 7.921, 2.394], [1.153, 1.616, 8.36], [1.792, 3.926, 8.393], [2.893, 0.32, 7.422], [5.002, 3.006, 5.146]], "N": [[8.559, 8.413, 6.059], [1.898, 7.596, 2.114], [4.599, 0.957, 7.882], [8.079, 3.411, 7.152], [1.422, 1.775, 7.386], [5.235, 0.396, 1.496], [2.824, 0.675, 0.917], [7.839, 5.809, 8.141], [3.228, 2.838, 8.653], [1.072, 7.492, 8.479], [6.816, 3.022, 4.9], [7.035, 2.003, 0.386], [5.322, 4.667, 3.431], [4.316, 6.929, 2.541], [7.302, 1.004, 4.363], [3.924, 0.5, 3.64], [0.349, 2.178, 5.172], [1.321, 6.575, 6.538], [7.385, 8.265, 8.414], [2.542, 1.005, 5.542], [6.651, 1.299, 6.696], [4.243, 7.659, 0.035], [3.12, 5.685, 7.862], [4.985, 2.934, 1.423]]}}, "run_times": ["melt and quenches on learned NEPs in LAMMPS, and an anneal on PET-MAD-S 1.6, 6 runs (127 to 130 atoms): 6,602 to 11,175 s each on 4 vCPUs (AMD EPYC).", "r²SCAN+rVV10 relaxation in VASP, 6 runs (127 to 130 atoms): 388 to 1,104 s each on 16 vCPUs (AMD EPYC, Intel Xeon).", "r²SCAN response to a field in VASP, 4 runs (127 to 130 atoms): 333 to 1,009 s each on 16 vCPUs (AMD EPYC, Intel Xeon).", "r²SCAN+rVV10 force constants in VASP, 3 runs (127 to 130 atoms): 394 to 804 s each on 16 vCPUs (AMD EPYC, Intel Xeon).", "r²SCAN+rVV10 elastic constants in VASP, 6 runs (127 to 130 atoms): 552 to 1,179 s each on 16 vCPUs (AMD EPYC, Intel Xeon).", "HSE06 levels in VASP, 4 runs (127 to 130 atoms): 56 to 89 s each on 16 vCPUs (AMD EPYC, Intel Xeon).", "r²SCAN optical spectrum in VASP, 4 runs (127 to 130 atoms): 222 to 337 s each on 16 vCPUs (AMD EPYC, Intel Xeon).", "r²SCAN+rVV10 force constants in VASP, with no result: 489 s on 16 vCPUs (Intel Xeon)."]}